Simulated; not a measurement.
{"title": "Infrared bands before and after a step. GeH₄(g) → GeH₃* + H*, at neighbouring atoms of two dimers in one row (bare Si and bare Ge) on Si(001)-2×1", "sort": "dissociative adsorption", "process": "epitaxy on Si from the vapour, or its doping, pretreatment or contamination", "equation": "GeH₄(g) → GeH₃* + H*", "surface": "Si(001)-2×1: rows of dimers, eight to a cell. It is clean. The site is neighbouring atoms of two dimers in one row (Si and Ge), which are bare. In the equation, * marks a group on the surface.", "molecules": ["germane"], "series": [{"series": "dissociative adsorption, as the site's atoms change (reaction: GeH₄(g) → GeH₃* + H*; crystal: Si; face: (001)-2×1; cover of the other sites: none; site: neighbouring atoms of two dimers in one row)", "what_changes": "the site's atoms", "here": "at neighbouring atoms of two dimers in one row (bare Si and bare Ge)"}, {"series": "dissociative adsorption, as the reaction changes (crystal: Si; face: (001)-2×1; cover of the other sites: none; at neighbouring atoms of two dimers in one row (bare Si and bare Ge))", "what_changes": "the reaction", "here": "GeH₄(g) → GeH₃* + H*"}, {"series": "dissociative adsorption, as the site changes (reaction: GeH₄(g) → GeH₃* + H*; crystal: Si; face: (001)-2×1; cover of the other sites: none; site's atoms: Si and Ge)", "what_changes": "the site", "here": "at neighbouring atoms of two dimers in one row (bare Si and bare Ge)"}], "method": {"structures": "The slab has 7 atomic layers, and was built at the bulk's r²SCAN+rVV10 lattice constants. Its lowest two layers are held, as is the underside's ending of H. The top's reconstruction and cover were chosen, and weren't tested against others. A learned potential (or in a few steps a rule) proposed the step's product, and r²SCAN+rVV10 in our DFT code relaxed it and the surface before the step. Lower forms may exist. The periodic cell is 15.37 by 15.37 Å at 90°, with about 10 Å of vacuum along z. For this record each method relaxed all but the 64 held atoms again, in that same cell, by our quasi-Newton optimiser on VASP's forces, to 0.015 eV/Å unless a doubt says otherwise.", "dft": "Plane-wave PAW DFT in VASP 6.6.1, with a cutoff of 520 eV, the single k-point (0.25, 0.25), Gaussian smearing of 0.02 eV, a dipole correction, and no spin unless a note says so. A value is r²SCAN+rVV10's unless it names another method.", "vibrations": "Each method's force constants are from central differences of its forces, at ±0.03 Å, or ±0.015 Å for an H on C, N, O, F or another H. Only the atoms whose positions are listed move: the added and the reacting groups, some other groups whose bond to H the step stretches, shortens or turns, and some of the atoms that hold them. The others are held in place, and atoms that a translation of the slab relates share their constants.", "bands": "A band gathers nearby modes with one assignment, and gives their summed intensity and their mean wavenumber, weighted by the intensities of r²SCAN+rVV10's modes. Another method's modes, and those with every moving H replaced by D, are matched by overlap, and left out where that is poor. Modes under 300 cm⁻¹ aren't given, nor the slab's own, nor most that are dark because like groups move out of phase. A band's coupling is the kinetic energy that the held neighbours would have as free masses, as a share of its own. It's stated from 4%, where the band is less sure, and the band is left out from 8%, or from 30% for a ligand's own motion. Some that are given still lie among the slab's own phonons, and would mix with them.", "assignments": "Our code makes the assignments, by each bond's share of the potential energy and the bends' kinetic energies. Shares are rough for bends, and for bonds in a ring or a bridge, so a name with a share under half is unsure too. “On” lists a group's bonded neighbours, and a dash says nothing of a bond's order. Symmetric and antisymmetric compare a bridge's bonds to like atoms, and otherwise the like bonds of the atom that is named first. A force constant is the Cartesian one between the bond's two atoms, along the bond, and not a valence one.", "intensities": "An intensity is the usual double-harmonic one, per mole of cells, for only the named directions of the field. The normal one is from the slope of the whole cell's dipole, so it includes the slab's screening, and is that for a field in the vacuum. That slope is found from the forces in fields of ±0.1 V/Å. No in-plane one is given for a structure with spin, a gap under 0.5 eV or Born charges that failed our checks, where a band that looks weak may be strong for a field along the surface.", "anharmonicity": "“With anharmonicity” is an estimate for stretches of H, which takes each bond as a Morse oscillator whose exponent is from DFT's forces at ±0.06 Å, with one exponent for all of a carbon's H. It's rough for hydrogen-bonded groups."}, "known_errors": ["Against 31 measured bands of groups on semiconductors, r²SCAN+rVV10's wavenumbers (with anharmonicity for stretches of H, and otherwise harmonic) are a median 0.6% off, or 12 cm⁻¹, with 12 too high. 30 are within 6%, and the worst is 7% off. Of 23 differences of 20 cm⁻¹ or more between like bands, 23 have the right sign, and their median error is 30%. That passed our marks, which were a median of 2.5%, nine in ten within 6%, four signs in five, and differences to 50%.", "Intensities weren't checked on surfaces. In 21 measured bands of 8 small gases, r²SCAN+rVV10's are a median 18% off, and lie between 0.7 and 1.6 times the measured ones, which are themselves unsure by 10 to 20%.", "On 10 structures, letting one more shell of atoms move moved the bands above 1200 cm⁻¹ by a median of under 0.1% (at most 0.9%), and moved or split the lower ones by a median 0.7% (at most 7.4%). The former's intensities of over 10 km/mol changed by a median of under 1% (at most 87%).", "On 10 structures, a cutoff of 800 eV with finer grids (or on a metal a finer k-mesh and semicore shells) moved the bands above 1200 cm⁻¹ by a median 0.4% (at most 0.9%), and moved or split the lower ones by a median 0.2% (at most 2.1%). The former's intensities of over 10 km/mol changed by a median 3% (at most 25%).", "Wavenumbers are unscaled, and are for this one structure at rest, with its periodic images moving in phase. Overtones, Fermi resonances, line widths, temperature, other conformers and sites, and coupling to groups that are held are all left out."], "after_the_step": {"moving_atoms": "Ge₂SiH₄", "modes_given": "11 of 21", "bands": [{"assignment": "antisymmetric Ge–H stretch of GeH₃ on Ge", "at": "Ge145", "modes": 2, "harmonic_per_cm": {"r²SCAN+rVV10": 2161, "rev-vdW-DF2": 2076, "PBEsol": 2099}, "range_per_cm": [2157, 2165], "with_anharmonicity_per_cm": 2084, "harmonic_with_D_per_cm": 1541, "normal_intensity_km_per_mol": {"r²SCAN+rVV10": 9.4, "rev-vdW-DF2": 11, "PBEsol": 4.9}, "bond_Å": {"r²SCAN+rVV10": 1.526, "rev-vdW-DF2": 1.54, "PBEsol": 1.534}, "force_constant_eV_per_Å2": 16.0}, {"assignment": "Si–H stretch of SiH on three Si", "at": "Si11", "modes": 1, "harmonic_per_cm": {"r²SCAN+rVV10": 2147, "rev-vdW-DF2": 2064, "PBEsol": 2076}, "with_anharmonicity_per_cm": 2065, "harmonic_with_D_per_cm": 1543, "normal_intensity_km_per_mol": {"r²SCAN+rVV10": 13, "rev-vdW-DF2": 12, "PBEsol": 13}, "bond_Å": {"r²SCAN+rVV10": 1.494, "rev-vdW-DF2": 1.508, "PBEsol": 1.51}, "force_constant_eV_per_Å2": 15.9}, {"assignment": "symmetric Ge–H stretch of GeH₃ on Ge", "at": "Ge145", "modes": 1, "harmonic_per_cm": {"r²SCAN+rVV10": 2135, "rev-vdW-DF2": 2043, "PBEsol": 2070}, "with_anharmonicity_per_cm": 2057, "harmonic_with_D_per_cm": 1513, "normal_intensity_km_per_mol": {"r²SCAN+rVV10": 26, "rev-vdW-DF2": 26, "PBEsol": 22}, "bond_Å": {"r²SCAN+rVV10": 1.527, "rev-vdW-DF2": 1.541, "PBEsol": 1.535}, "force_constant_eV_per_Å2": 16.0}, {"assignment": "antisymmetric deformation of GeH₃ on Ge", "at": "Ge145", "modes": 2, "harmonic_per_cm": {"r²SCAN+rVV10": 873, "rev-vdW-DF2": 844, "PBEsol": 841}, "harmonic_with_D_per_cm": 620, "normal_intensity_km_per_mol": {"r²SCAN+rVV10": 0.9, "rev-vdW-DF2": 0.8, "PBEsol": 0.3}}, {"assignment": "umbrella of GeH₃ on Ge", "at": "Ge145", "modes": 1, "harmonic_per_cm": {"r²SCAN+rVV10": 763, "rev-vdW-DF2": 736, "PBEsol": 727}, "harmonic_with_D_per_cm": 548, "normal_intensity_km_per_mol": {"r²SCAN+rVV10": 120, "rev-vdW-DF2": 120, "PBEsol": 110}}, {"assignment": "bend of SiH on three Si", "at": "Si11", "modes": 2, "harmonic_per_cm": {"r²SCAN+rVV10": 624, "rev-vdW-DF2": 596, "PBEsol": 587}, "range_per_cm": [618, 632], "harmonic_with_D_per_cm": 458, "normal_intensity_km_per_mol": {"r²SCAN+rVV10": 0.1, "rev-vdW-DF2": 0.1, "PBEsol": 0.1}}, {"assignment": "rock of GeH₃ on Ge", "at": "Ge145", "modes": 2, "harmonic_per_cm": {"r²SCAN+rVV10": 454, "rev-vdW-DF2": 440, "PBEsol": 443}, "range_per_cm": [453, 460], "harmonic_with_D_per_cm": 333, "normal_intensity_km_per_mol": {"r²SCAN+rVV10": 0.7, "rev-vdW-DF2": 0.6, "PBEsol": 0.4}}], "agreement": "rev-vdW-DF2's wavenumbers lie a mean 3.8% below r²SCAN+rVV10's, and it agrees on the order of 4 of 4 pairs of bands 20 to 200 cm⁻¹ apart. PBEsol's wavenumbers lie a mean 3.7% below r²SCAN+rVV10's, and it agrees on the order of 4 of 4 pairs of bands 20 to 200 cm⁻¹ apart.", "positions_Å": "Si11 8.44 7.66 13.76; Ge15 8.36 11.52 13.75; Ge145 7.74 11.61 16.08; H146 7.81 7.68 15.11; H147 6.23 11.45 16.18; H148 8.43 10.49 16.85; H149 8.15 12.96 16.65"}, "difference_spectrum": {"about": "r²SCAN+rVV10's harmonic spectrum of the moving groups alone, after the step less before, for a field along the normal, with Gaussian lines 20 cm⁻¹ wide at half height. These are its largest peaks above 950 cm⁻¹ that come from the bands given, each as the km/mol of one line of the same height. A band that only shifts makes a loss beside a gain, though one of the two can be too low or too weak to be listed. Gases aren't included. Nor are any groups that were held, whose intensities can change by as much or more, as an adsorbate screens or turns them.", "peaks": [{"per_cm": 2138, "gain": 32, "mostly": "symmetric Ge–H stretch of GeH₃ on Ge"}]}, "notes": ["No bands were calculated before the step, where the reacting site has only bare atoms."], "run_times": ["r²SCAN+rVV10 relaxation in VASP, after a rough warm-up in PBEsol (149 atoms): 1,912 s on 32 vCPUs (AMD EPYC).", "r²SCAN+rVV10 force constants and dipole derivatives by finite differences in VASP, after a rough warm-up in PBEsol, 2 runs (149 atoms): 9,571 to 11,367 s each on 32 vCPUs (AMD EPYC).", "r²SCAN+rVV10 forces in two fields along the normal in VASP, after a rough warm-up in PBEsol (149 atoms): 1,537 s on 32 vCPUs (Intel Xeon).", "rev-vdW-DF2 relaxation in VASP, after a rough warm-up in PBEsol (149 atoms): 1,826 s on 16 vCPUs (AMD EPYC).", "rev-vdW-DF2 force constants and dipole derivatives by finite differences in VASP, after a rough warm-up in PBEsol (149 atoms): 25,182 s on 16 vCPUs (Intel Xeon).", "rev-vdW-DF2 forces in two fields along the normal in VASP, after a rough warm-up in PBEsol (149 atoms): 1,288 s on 16 vCPUs (Intel Xeon).", "PBEsol relaxation in VASP, after a rough warm-up in PBEsol (149 atoms): 1,230 s on 16 vCPUs (AMD EPYC).", "PBEsol force constants and dipole derivatives by finite differences in VASP, after a rough warm-up in PBEsol (149 atoms): 7,583 s on 16 vCPUs (AMD EPYC).", "PBEsol forces in two fields along the normal in VASP, after a rough warm-up in PBEsol (149 atoms): 1,071 s on 16 vCPUs (AMD EPYC)."]}